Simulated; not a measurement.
{"material": "amorphous SiO₂/largely crystalline HfO₂ with an oxide layer of Eu", "family": "dipole layers between amorphous silica and largely crystalline hafnia", "design": {"dopant": "Eu", "codopant": null, "share": 50}, "added_cations_1e14_per_cm2": {"Eu": 7.26}, "method": "Learned potentials made this structure. NEP89 quenched the two films, and PET-MAD relaxed them, and then, with every mass set to 25 u, melted the middle of the stack at 5000 K, held it at 3200 K for 4.5 ps, cooled it to 1400 K in 9 ps and then to 100 K, and relaxed it. r²SCAN in VASP at 420 eV (PAW, Γ point, dipole correction) then relaxed it for up to 12 steps, towards 0.12 eV/Å. Atoms tagged 0 stayed where the potentials put them, and those tagged 2 moved as one body. A threshold shift is the vacuum step of a blank, which is the same stack with a layer of HfO₂, less this stack's. The learned potential is poor for open 4f shells, so it melted Y in place of Eu, and only the DFT relaxation tells the two apart. There Eu is trivalent, with its 4f electrons held in the core, so their levels are left out of the gap. Our DFT code has no PAW file of Eu, Gd or Yb with 4f in the core, so VASP calculated these cells. The undoped ones are our DFT code's.", "check_against_measurements": "This method missed its check: for six elements, differences between mean shifts were 0.32 V off, where 0.25 was allowed and predicting no change gives 0.44. That supports a large change's direction, and not its size. The other quantities are unchecked. No measured shift was compared for Eu.", "limits": "There is no silicon channel, gate metal or fixed charge, and the layer was put at the interface by hand. The potentials have no explicit long-range electrostatics. PET-MAD's energies favour large dipoles more than r²SCAN's do, so it probably exaggerates differences between layers. The slab's free faces can set its gap. The melt's height is fixed by an assumed volume for each oxide, which the added thickness mostly repeats.", "note": "This is one small glass. Its step scatters from glass to glass by 0.6 to 1.2 V, depending on the layer, so only the mean of many is a prediction. A state's shares are of its weight inside VASP's PAW spheres, and another division would give other shares.", "zero_of_the_shifts": "The blank only adds HfO₂ to HfO₂, which should shift nothing, yet its vacuum step lies 0.26 ± 0.05 V from that of the stack with no layer, for an unknown cause. So the zero of these shifts is unsure by about that much, and those from the blank were mostly more negative than the measured ones.", "threshold_shift_of_all_cells_V": {"mean": -0.406, "standard_error": 0.071, "cells": 128, "mean_from_the_stack_with_no_layer": -0.141}, "r2SCAN": {"vacuum_step_hafnia_less_silica_eV": -1.895, "slab_gap_eV": 3.717, "highest_filled_state_shares": {"O": 0.97, "Si": 0.01, "Hf": 0.0, "Eu": 0.02}, "lowest_empty_state_shares": {"O": 0.15, "Si": 0.0, "Hf": 0.77, "Eu": 0.07}, "threshold_shift_V": 0.104, "largest_force_left_eV_per_angstrom": 0.067, "dopants": {"Eu": {"effective_coordination_number": 5.49, "oxygen_bond_angstrom": 2.326, "share_of_its_oxygens_on_Si": 0.45, "share_of_its_oxygens_on_Hf": 0.61}}, "Si_O_Si_bridges": 41, "oxygens_on_one_Si": 14, "O_O_bonds": 0}, "structure_from_the_learned_potentials": {"cell_angstrom": [10.5, 10.5, 29.0], "elements": "O O Si O Si O Si O O O O Si O Si O O Si O O O O O O Si O O O O Si O O O Si Si Si O O Si O O Si O Si O O Si Si O O Si O Si Si O Si Si O O O O O O O O O O O Si O O Si Si Hf O O Hf O Hf Hf O O O O O O Hf O Hf O O O O O Hf Hf O Hf Hf O O Hf Hf O O Hf Hf Hf O O Hf O Hf O O O O O O Hf Hf O O O Hf O Hf O O O O O O O O O O O O Hf O O O Hf Hf O O O O Eu Eu O Eu O O Eu O O O Eu Eu Eu O Eu O", "tags": "11100011000100101010111111001111011110100100110001010000101110011011010122222211221222221121222212211121121121211122221212121121112111112112112111111111111111111111", "positions_angstrom": [[6.892, 3.042, 10.222], [1.631, 5.778, 12.14], [9.724, 7.558, 10.226], [10.055, 2.446, 8.801], [4.059, 4.326, 5.851], [10.076, 6.903, 7.643], [4.205, 7.183, 12.888], [8.154, 1.845, 12.385], [9.13, 8.247, 5.764], [6.52, 6.773, 7.606], [8.006, 0.011, 5.696], [4.671, 9.163, 10.713], [5.602, 4.932, 5.785], [1.937, 6.441, 5.543], [0.75, 7.784, 9.551], [5.473, 0.71, 6.434], [6.639, 5.684, 11.971], [7.048, 4.171, 7.838], [7.372, 6.927, 12.723], [9.766, 10.467, 7.549], [8.894, 0.434, 10.0], [5.602, 8.234, 9.763], [3.806, 10.289, 9.918], [3.169, 1.173, 9.338], [4.857, 4.777, 9.4], [9.815, 5.957, 10.549], [3.003, 5.303, 5.005], [2.064, 6.485, 7.169], [0.824, 2.862, 9.764], [7.098, 4.222, 12.587], [1.937, 3.969, 9.214], [5.058, 5.938, 12.273], [3.913, 1.186, 6.278], [6.87, 7.894, 13.959], [6.447, 4.368, 9.395], [5.748, 10.033, 11.687], [3.327, 6.706, 14.158], [9.46, 9.825, 6.059], [6.969, 5.594, 10.378], [7.665, 1.368, 7.891], [1.809, 9.397, 5.801], [8.251, 7.859, 9.435], [6.841, 5.403, 6.783], [6.835, 9.361, 7.81], [6.42, 10.137, 19.078], [0.235, 5.186, 11.642], [6.793, 7.977, 8.665], [0.389, 10.054, 5.275], [3.007, 0.001, 5.568], [5.138, 0.648, 12.804], [3.948, 2.685, 5.559], [3.552, 3.944, 8.869], [1.074, 7.456, 8.004], [0.328, 6.162, 5.238], [9.141, 1.09, 8.565], [9.542, 6.713, 6.116], [4.007, 2.46, 15.009], [3.537, 4.511, 7.332], [4.045, 2.523, 9.567], [5.513, 2.085, 12.194], [0.253, 3.57, 11.132], [3.166, 1.264, 7.723], [1.465, 8.93, 7.364], [1.979, 1.48, 15.8], [3.782, 8.171, 11.649], [2.218, 7.992, 5.039], [3.58, 0.333, 13.096], [6.942, 2.756, 11.821], [8.254, 5.712, 6.003], [1.694, 1.473, 9.962], [6.946, 0.243, 6.94], [2.435, 2.981, 15.202], [9.852, 8.769, 23.557], [2.848, 2.272, 21.989], [8.097, 4.676, 23.984], [8.101, 0.861, 22.469], [9.847, 2.274, 21.986], [4.599, 0.861, 22.472], [3.709, 0.315, 15.098], [7.891, 6.227, 20.426], [2.849, 7.519, 21.972], [1.1, 9.913, 23.989], [2.871, 7.382, 17.702], [8.103, 9.918, 23.99], [9.851, 4.992, 22.169], [6.351, 8.77, 23.561], [6.349, 10.246, 22.18], [1.102, 6.107, 22.452], [8.288, 1.049, 20.393], [9.42, 4.601, 15.613], [4.597, 9.917, 23.995], [4.356, 8.832, 19.801], [9.855, 7.52, 21.969], [2.851, 3.525, 23.57], [6.35, 3.528, 23.565], [8.098, 2.232, 23.941], [1.36, 1.34, 17.801], [9.849, 3.526, 23.568], [9.852, 10.246, 22.174], [5.489, 3.752, 19.188], [6.43, 8.304, 19.903], [6.947, 5.194, 18.903], [4.602, 2.23, 23.945], [4.71, 1.276, 20.257], [9.748, 7.044, 19.767], [1.1, 0.86, 22.468], [9.964, 2.619, 19.885], [0.295, 0.808, 19.541], [1.1, 7.471, 23.928], [9.156, 10.067, 18.55], [1.101, 4.67, 23.986], [8.658, 3.291, 16.898], [6.854, 4.397, 16.999], [0.16, 10.374, 17.011], [6.35, 4.993, 22.164], [8.103, 7.477, 23.923], [6.346, 2.272, 21.985], [2.852, 4.99, 22.172], [2.99, 7.313, 19.735], [8.101, 6.11, 22.45], [5.665, 1.555, 17.55], [4.602, 4.674, 23.986], [1.157, 6.461, 20.301], [2.85, 8.768, 23.56], [10.442, 2.832, 17.801], [4.406, 0.12, 18.565], [1.096, 2.227, 23.942], [4.226, 5.927, 20.275], [8.454, 8.681, 19.904], [8.956, 5.928, 18.222], [6.352, 7.523, 21.971], [8.306, 9.056, 17.026], [1.184, 3.459, 20.138], [3.18, 2.23, 18.248], [2.709, 9.106, 15.442], [6.767, 7.111, 15.38], [4.604, 7.476, 23.923], [0.387, 7.312, 15.742], [6.702, 1.83, 19.427], [2.85, 10.244, 22.176], [8.364, 2.083, 15.364], [6.143, 7.014, 18.424], [4.601, 6.109, 22.451], [1.326, 8.682, 16.886], [7.747, 9.232, 13.993], [9.648, 8.49, 11.518], [9.906, 5.146, 13.057], [8.147, 3.477, 19.254], [3.347, 3.419, 20.141], [4.464, 7.694, 16.055], [8.184, 1.272, 17.862], [7.204, 0.182, 16.002], [0.138, 8.354, 18.582], [2.704, 4.31, 16.097], [9.488, 3.196, 13.774], [5.707, 0.497, 14.32], [5.25, 8.185, 13.746], [1.297, 3.364, 14.129], [1.305, 5.698, 14.334], [8.805, 6.837, 16.286], [8.272, 10.044, 11.744], [2.526, 10.12, 18.09], [4.77, 3.416, 16.944], [4.949, 9.79, 16.553]]}, "structure_after_r2SCAN": {"cell_angstrom": [10.5, 10.5, 29.0], "elements": "O O Si O Si O Si O O O O Si O Si O O Si O O O O O O Si O O O O Si O O O Si Si Si O O Si O O Si O Si O O Si Si O O Si O Si Si O Si Si O O O O O O O O O O O Si O O Si Si Hf O O Hf O Hf Hf O O O O O O Hf O Hf O O O O O Hf Hf O Hf Hf O O Hf Hf O O Hf Hf Hf O O Hf O Hf O O O O O O Hf Hf O O O Hf O Hf O O O O O O O O O O O O Hf O O O Hf Hf O O O O Eu Eu O Eu O O Eu O O O Eu Eu Eu O Eu O", "tags": "11100011000100101010111111001111011110100100110001010000101110011011010122222211221222221121222212211121121121211122221212121121112111112112112111111111111111111111", "positions_angstrom": [[6.822, 2.96, 10.172], [1.649, 5.676, 12.06], [9.753, 7.513, 10.232], [10.055, 2.446, 8.801], [4.059, 4.326, 5.851], [10.076, 6.903, 7.643], [4.173, 7.055, 12.768], [8.048, 1.705, 12.301], [9.13, 8.247, 5.764], [6.52, 6.773, 7.606], [8.006, 0.011, 5.696], [4.603, 9.09, 10.654], [5.602, 4.932, 5.785], [1.937, 6.441, 5.543], [0.766, 7.766, 9.552], [5.473, 0.71, 6.434], [6.64, 5.58, 11.89], [7.048, 4.171, 7.838], [7.38, 6.829, 12.616], [9.766, 10.467, 7.549], [8.945, 0.409, 9.986], [5.558, 8.181, 9.712], [3.757, 10.236, 9.873], [3.152, 1.147, 9.333], [4.851, 4.752, 9.395], [9.827, 5.901, 10.487], [3.003, 5.303, 5.005], [2.064, 6.485, 7.169], [0.823, 2.832, 9.754], [7.05, 4.116, 12.527], [1.928, 3.95, 9.217], [5.056, 5.839, 12.144], [3.913, 1.186, 6.278], [6.839, 7.747, 13.86], [6.431, 4.313, 9.367], [5.683, 9.958, 11.606], [3.353, 6.527, 14.056], [9.46, 9.825, 6.059], [7.018, 5.521, 10.314], [7.665, 1.368, 7.891], [1.809, 9.397, 5.801], [8.232, 7.898, 9.508], [6.841, 5.403, 6.783], [6.835, 9.361, 7.81], [6.455, 9.838, 18.914], [0.228, 5.129, 11.596], [6.793, 7.977, 8.665], [0.389, 10.054, 5.275], [3.007, 0.001, 5.568], [5.077, 0.554, 12.732], [3.948, 2.685, 5.559], [3.542, 3.927, 8.868], [1.074, 7.456, 8.004], [0.328, 6.162, 5.238], [9.141, 1.09, 8.565], [9.542, 6.713, 6.116], [4.011, 2.202, 14.877], [3.537, 4.511, 7.332], [4.024, 2.501, 9.575], [5.423, 2.01, 12.153], [0.223, 3.502, 11.125], [3.166, 1.264, 7.723], [1.465, 8.93, 7.364], [1.983, 1.237, 15.677], [3.716, 8.067, 11.559], [2.218, 7.992, 5.039], [3.521, 0.192, 12.996], [6.861, 2.653, 11.765], [8.254, 5.712, 6.003], [1.678, 1.441, 9.958], [6.946, 0.243, 6.94], [2.456, 2.736, 15.077], [9.887, 8.422, 23.387], [2.884, 1.924, 21.818], [8.132, 4.328, 23.814], [8.136, 0.514, 22.299], [9.882, 1.926, 21.816], [4.634, 0.514, 22.302], [3.67, 0.061, 14.98], [7.955, 5.899, 20.288], [2.884, 7.172, 21.802], [1.135, 9.566, 23.819], [2.845, 7.082, 17.594], [8.139, 9.57, 23.82], [9.886, 4.645, 21.999], [6.386, 8.423, 23.391], [6.384, 9.899, 22.01], [1.137, 5.76, 22.282], [8.323, 0.709, 20.246], [9.574, 4.325, 15.516], [4.632, 9.57, 23.825], [4.397, 8.522, 19.633], [9.89, 7.172, 21.799], [2.886, 3.178, 23.4], [6.385, 3.181, 23.395], [8.133, 1.884, 23.771], [1.403, 1.038, 17.673], [9.884, 3.179, 23.398], [9.887, 9.899, 22.003], [5.589, 3.465, 19.04], [6.463, 8.017, 19.746], [7.039, 4.894, 18.778], [4.637, 1.882, 23.775], [4.756, 0.971, 20.11], [9.798, 6.757, 19.631], [1.136, 0.513, 22.298], [9.997, 2.302, 19.739], [0.357, 0.507, 19.423], [1.135, 7.124, 23.758], [9.197, 9.777, 18.456], [1.136, 4.322, 23.815], [8.771, 3.031, 16.763], [7.003, 4.17, 16.858], [0.188, 10.109, 16.89], [6.385, 4.646, 21.994], [8.138, 7.13, 23.753], [6.381, 1.925, 21.815], [2.887, 4.643, 22.001], [3.012, 7.02, 19.604], [8.136, 5.763, 22.28], [5.748, 1.293, 17.438], [4.637, 4.327, 23.816], [1.197, 6.147, 20.157], [2.885, 8.421, 23.39], [10.512, 2.53, 17.687], [4.443, -0.167, 18.415], [1.131, 1.879, 23.772], [4.258, 5.635, 20.114], [8.469, 8.362, 19.774], [9.044, 5.629, 18.118], [6.387, 7.176, 21.801], [8.361, 8.764, 16.953], [1.194, 3.155, 20.02], [3.244, 1.893, 18.075], [2.686, 8.868, 15.347], [6.707, 6.898, 15.238], [4.639, 7.129, 23.753], [0.376, 7.099, 15.669], [6.747, 1.537, 19.285], [2.885, 9.897, 22.006], [8.432, 1.856, 15.242], [6.218, 6.712, 18.276], [4.636, 5.762, 22.28], [1.33, 8.423, 16.798], [7.739, 9.06, 13.96], [9.727, 8.394, 11.558], [9.901, 5.06, 13.009], [8.2, 3.178, 19.146], [3.391, 3.134, 19.978], [4.471, 7.414, 15.97], [8.278, 1.004, 17.763], [7.242, -0.056, 15.902], [0.2, 8.12, 18.53], [2.73, 4.065, 15.982], [9.554, 2.972, 13.583], [5.667, 0.315, 14.22], [5.234, 8.063, 13.608], [1.355, 3.119, 13.974], [1.324, 5.489, 14.318], [8.772, 6.558, 16.154], [8.206, 9.869, 11.647], [2.553, 9.829, 17.986], [4.87, 3.177, 16.768], [4.926, 9.57, 16.446]]}, "run_times": ["melt and quench of 2 cells with the learned potential PET-MAD, 64 runs (164 atoms): 2,331 to 5,099 s each on 4 vCPUs (AMD EPYC, Intel Xeon).", "r²SCAN relaxation in VASP, 128 runs (164 atoms): 930 to 4,250 s each on 16 vCPUs (AMD EPYC, Intel Xeon).", "HSE06 single point in VASP, 4 runs (164 atoms): 1,273 to 1,551 s each on 16 vCPUs (AMD EPYC)."]}